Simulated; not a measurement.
{"formula": "Nb3Al", "space_group": "Pm-3n", "property": "sound speeds, the Debye temperature, and rough estimates of the thermal conductivity", "method": {"name": "Christoffel's equation for sound, starting from the crystal as relaxed in SCAN", "program": "VASP 6.6.1", "in_general": "The elastic constants, from strained cells in the ground state's own method, give the speeds and the Debye temperature. Cahill's model gives the conductivity of a glass, and Slack's formula a rough one for the crystal, with no scattering calculated and the anharmonicity guessed from Poisson's ratio. In our test on 51 measured crystals, with r²SCAN's elastic constants, Slack's was typically off by a factor of 2.6, either way. The ground state's own program gives the stresses. Our own scripts fit the elastic constants to them, and apply the published formulas."}, "caution": "Some of these results are doubtful; see the notes after them.", "values": {"longitudinal_sound_speed_of_a_polycrystal_in_km/s": null, "shear_sound_speed_of_a_polycrystal_in_km/s": null, "Debye_mean_of_the_sound_speeds_in_km/s": null, "highest_sound_speed_in_any_direction_in_km/s": null, "lowest_sound_speed_in_any_direction_in_km/s": null, "acoustic_impedance_of_a_polycrystal_in_MRayl": null, "Debye_temperature_from_the_elastic_constants_in_K": null, "least_lattice_thermal_conductivity_at_300_K_by_Cahill's_model_in_W/(m_K)": null, "lattice_thermal_conductivity_at_300_K_by_Slack's_formula_in_W/(m_K)": null}, "structure": {"cell": {"a": 5.173}, "sites": [["Nb", "6c", 0.25, 0, 0.5], ["Al", "2a", 0, 0, 0]], "relaxed_in": "SCAN", "starting_structure": "a calculated one from the Materials Project"}, "notes_on_the_results": {"notes": ["Sound, from the elastic constants by VASP's SCAN: not settled. A strained cell lies 2.9 meV per atom lower than it would if its stress were linear in the strain, so the stresses give no reliable elastic constants. That can happen where a strain lets an open shell's orbitals or spins settle into another state, or where the crystal is near an instability."]}, "run_times": {"this_calculation": ["The learned potential PET-OMat, finite-difference Hessian to precondition DFT's relaxation, 5 runs (8 atoms): 1 to 11 s each on 4 vCPUs, summing to 35 s.", "VASP, SCAN relaxation in a fixed cell for the elastic constants, 4 runs (8 atoms, 13×13×13 k-mesh, spin-polarised, 6 steps): 58 min to 2.6 h each on 32 vCPUs (AMD EPYC), summing to 7.1 h.", "VASP, SCAN relaxation in a fixed cell for the elastic constants (8 atoms, 13×13×13 k-mesh, spin-polarised, 1 step): 7.8 min on 16 vCPUs (Intel Xeon).", "VASP, SCAN single point for the elastic constants (8 atoms, 13×13×13 k-mesh, spin-polarised): 11 min on 16 vCPUs (AMD EPYC).", "Together these used 234 vCPU-hours."]}}